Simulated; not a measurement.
{"formula": "La3Mg2Al", "space_group": "P4/mmm", "property": "magnetic ground state among collinear orders", "method": {"name": "r²SCAN", "program": "dft", "known_error": "On metals with no moment on V to Ni or in an f shell in our tests, it told rightly whether a magnet has a net moment or is an antiferromagnet in 4 of 7, gave moments to 7 of 18 that have no magnetic order, and made weak magnets' moments several times too large. Its competing phases and elements may have used any of our builds. Put on one zero, their energies agreed within 0.13 meV per atom in nine of ten, but about one magnetic run in fifty ended in another state."}, "notes": ["The moments are spins alone, and a site's is that within a sphere whose radius is about 0.4 of its atom's shortest bond.", "A label such as La1 counts that element's sites, in the structure's order."], "caution": "Some of these results are doubtful; see the notes after them.", "structure": {"cell": {"a": 3.876, "c": 12.092}, "sites": [["La", "1a", 0, 0, 0], ["La", "2g", 0, 0, 0.3486], ["Mg", "2h", 0.5, 0.5, 0.1705], ["Al", "1d", 0.5, 0.5, 0.5]], "relaxed_in": "r²SCAN", "starting_structure": "a calculated one from the Alexandria database"}, "values": {"magnetic_order": "antiferromagnetic", "kind_of_order_is_decided_in_this_method": false, "net_moment_μB_per_formula_unit": 0.0, "site_moments_μB": {"La1": [0.16, -0.16], "Mg": [0.03, -0.03]}, "list_of_orders": [{"order": "the ground state's order (spins opposed in all of the La1–La1 pairs at 12.09 Å)", "energy_meV_per_magnetic_atom": -1.7}, {"order": "parallel spins", "energy_meV_per_magnetic_atom": 0}, {"order": "no moments", "energy_meV_per_magnetic_atom": 9.5}]}, "ground_state": {"method": "r²SCAN", "program": "dft", "energy_above_hull_meV_per_atom": 29}, "notes_on_the_results": {"notes": ["By their coarse meshes of k-points, the list's energies can be several meV off.", "The magnetic order is undecided, since the lowest states are too close to rank with confidence. One of them has a net moment of 0.5 μB per formula unit, and the values are for another. Spins are parallel out to 11.63 Å, and opposed in all of the La1–La1 pairs at 12.09 Å and in none at 12.26 Å. The spins form alternating (001) layers, 12.1 Å apart. DFT often gives a metal weak moments that the real one lacks, so this one's may not be real.", "This is the lowest state found from eight collinear starts. The list's distances and energies, per magnetic atom, are from rougher runs with fewer k-points, on the structure relaxed from parallel spins. With the full k-points, and relaxed only where that promised a gain, this state lies 1.8 meV per magnetic atom below parallel spins. Relaxing this order promised next to no gain, so its structure is the one to which the parallel start relaxed. The atoms that count as magnetic here are 1/3 of the La."]}}